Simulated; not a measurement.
{"formula": "Sc8Ag2Sn", "space_group": "C2/m", "property": "magnetic ground state among collinear orders", "method": {"name": "r²SCAN", "program": "dft", "known_error": "On metals with no moment on V to Ni or in an f shell in our tests, it told rightly whether a magnet has a net moment or is an antiferromagnet in 4 of 7, gave moments to 7 of 18 that have no magnetic order, and made weak magnets' moments several times too large. Its competing phases and elements may have used any of our builds. Put on one zero, their energies agreed within 0.13 meV per atom in nine of ten, but about one magnetic run in fifty ended in another state."}, "notes": ["The moments are spins alone, and a site's is that within a sphere whose radius is about 0.4 of its atom's shortest bond.", "A label such as Sc1 counts that element's sites, in the structure's order.", "The values with spin–orbit coupling rest on a further run, with no atom moved and the spins started along c. All the others leave it out."], "caution": "Some of these results are doubtful; see the notes after them.", "values": {"magnetic_order": "antiferromagnetic", "kind_of_order_is_decided_in_this_method": true, "net_moment_μB_per_formula_unit": 0.0, "site_moments_μB": {"Sc1": [0.28, -0.28], "Sc2": [0.17, -0.17], "Sn": [0.04, -0.04]}, "with_spin_orbit": {"sizes_of_spin_moments_μB": {"Sc": {"from": 0.0, "to": 0.28}}}, "without_it_on_the_same_k_points": {"sizes_of_spin_moments_μB": {"Sc": {"from": 0.0, "to": 0.28}}}, "list_of_orders": [{"order": "the ground state's order (spins opposed in half of the Sc2–Sc2 pairs at 2.98 Å and half of the Sc1–Sc1 pairs at 5.07 Å)", "energy_meV_per_magnetic_atom": -6.2}, {"order": "spins opposed in all of the Sc1–Sc1 pairs at 5.07 Å (0.2 μB on only 1/3 of the Sc)", "energy_meV_per_magnetic_atom": -0.7}, {"order": "parallel spins (0.2 μB on only 1/3 of the Sc)", "energy_meV_per_magnetic_atom": 0}]}, "structure": {"cell": {"a": 15.566, "b": 4.714, "c": 7.563, "beta": 116.47}, "sites": [["Sc", "4i", 0.0996, 0, 0.464], ["Sc", "4i", 0.185, 0, 0.9581], ["Sc", "4i", 0.3397, 0, 0.7724], ["Sc", "4i", 0.4479, 0, 0.2636], ["Ag", "4i", 0.2977, 0, 0.3649], ["Sn", "2a", 0, 0, 0]], "relaxed_in": "r²SCAN", "starting_structure": "a calculated one from the Alexandria database"}, "ground_state": {"method": "r²SCAN", "program": "dft", "energy_above_hull_meV_per_atom": 53}, "notes_on_the_results": {"notes": ["By their coarse meshes of k-points, the list's energies can be several meV off.", "Spins are opposed in half of the Sc2–Sc2 pairs at 2.98 Å and in none of the Sc1–Sc2 pairs at 3.36 Å. DFT often gives a metal weak moments that the real one lacks, so this one's may not be real.", "This is the lowest state found from 13 collinear starts. The list's distances and energies, per magnetic atom, are from rougher runs with fewer k-points, on the structure relaxed from parallel spins. With the two compared states relaxed and with the full k-points, this state lies 8.1 meV per magnetic atom below parallel spins. The list leaves out the state without moments, which lies at +12.8. The atoms that count as magnetic here are half of the Sc."]}}